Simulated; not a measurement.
{"formula": "BiMg2O2(AsO4)", "space_group": "Cmcm", "property": "dielectric response", "method": {"name": "r²SCAN perturbation theory, at 0 K", "program": "dft"}, "notes": ["The indices and the reflectance, at normal incidence, hold well below the gap and above the vibrations, and the polarisability is by Clausius and Mossotti's relation. A single permittivity is a mean over directions, and the single index and the reflectance follow from the mean electronic permittivity. The principal indices are listed lowest first, and the birefringence is their spread.", "Tensors have x along a and y in the plane of a and b, and a Born tensor is that of the atom at its site's listed position, with a row for each direction of the field. An element's sites are numbered in the structure's order.", "The listed frequencies are harmonic, at Γ and transverse, with each degenerate set given once, and a negative one is imaginary. Stability away from Γ wasn't calculated.", "The remaining notes are on the crystal's structure and ground state.", "With spin–orbit coupling a gap in r²SCAN is usually too narrow, so it needn't be nearer the real one than the gap without."], "caution": "Some of these results are doubtful; see the notes after them.", "structure": {"cell": {"a": 7.894, "b": 12.277, "c": 5.399}, "sites": [["Bi", "4c", 0, 0.0931, 0.25], ["Mg", "8g", 0.1952, 0.4081, 0.25], ["As", "4c", 0, 0.6982, 0.25], ["O", "8e", 0.1695, 0, 0], ["O", "8f", 0, 0.3825, 0.0051], ["O", "8g", 0.1759, 0.7729, 0.25]], "relaxed_in": "r²SCAN", "starting_structure": "a calculated one from the Materials Project"}, "values": {"static_permittivity": null, "electronic_permittivity": 3.43, "ionic_permittivity": null, "refractive_index": 1.85, "principal_refractive_indices": [1.804, 1.813, 1.94], "birefringence": 0.135, "reflectance_below_the_gap": 0.089, "electronic_polarisability_Å3_per_formula_unit": 14.0, "static_permittivity_tensor": null, "electronic_permittivity_tensor": [[3.26, 0, 0], [0, 3.29, 0], [0, 0, 3.76]], "born_charges_e": [{"site": "Bi", "mean": 3.4, "tensor": [[2.68, 0, 0], [0, 2.88, 0], [0, 0, 4.64]]}, {"site": "Mg", "mean": 2.2, "tensor": [[2.42, 0.23, 0], [0.27, 2.08, 0], [0, 0, 2.11]]}, {"site": "As", "mean": 3.38, "tensor": [[3.33, 0, 0], [0, 3.28, 0], [0, 0, 3.53]]}, {"site": "O1", "mean": -2.03, "tensor": [[-1.75, 0, 0], [0, -1.69, -0.34], [0, -1.13, -2.67]]}, {"site": "O2", "mean": -1.81, "tensor": [[-1.64, 0, 0], [0, -1.63, -0.44], [0, -0.56, -2.16]]}, {"site": "O3", "mean": -1.75, "tensor": [[-2.03, -0.34, 0], [-0.31, -1.85, 0], [0, 0, -1.36]]}], "infrared_active_frequencies_cm-1": [27, 45, 82, 110, 171, 241, 278, 303, 318, 334, 338, 377, 384, 385, 416, 422, 510, 520, 594, 783, 857, 919, 942], "permittivity_that_each_adds": null, "other_optical_frequencies_cm-1": [-34, 85, 88, 138, 145, 145, 146, 153, 168, 177, 253, 259, 284, 308, 328, 334, 334, 350, 358, 386, 389, 393, 408, 440, 447, 449, 478, 539, 550, 562, 804, 866, 926, 934], "highest_polar_longitudinal_frequency_cm-1": 965}, "ground_state": {"method": "r²SCAN", "program": "dft", "energy_above_hull_meV_per_atom": 12, "magnetic_order": "none"}, "notes_on_the_results": {"notes": ["The static permittivity is too unsure to count as a result. A vibration at Γ is imaginary, at 34i cm⁻¹, so in r²SCAN the crystal would distort, unless zero-point motion or heat holds it. The ions' response holds only at a minimum. Moving the atoms along the vibration at 34i cm⁻¹ would lower the space group to P2_1/m. As calculated, the static permittivity would be 44.4 along a, 7.65 along b and 25.4 along c, with a mean of 25.8.", "The lowest optical vibration's kinetic energy is 75% O, and the highest one's 92% O.", "By site, the lowest vibration's kinetic energy is 65% O3.", "The structure's symmetry forbids piezoelectricity.", "The remaining notes are on the crystal's structure and ground state.", "Without spin–orbit coupling, a wide gap in r²SCAN of an oxide of Bi is typically within about 10% of the measured edge of absorption."], "on_the_method": {"known_error": "In our tests of r²SCAN on salts of Pb or Bi, without spin–orbit coupling, no electronic permittivity under 10 was compared with a measurement."}}, "run_times": {"this_property": ["r²SCAN DFPT Γ-point phonons, permittivity and Born charges with their ground state (20 atoms, 48 k-points, 96-point k-mesh for the field's response in a reduced basis): 5.7 min on 16 vCPUs (AMD EPYC)."]}}